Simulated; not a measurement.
{"what": "Modifying a surface, as before an etch: N replaced by 3 F, on AlN(10-10), with one F on each top Al and one H on each top N", "coverage": "3 exchanges in the cell, which is 3.2 per nm², or 1/2 for each (1×1) cell of the unreconstructed face", "series": "The coverage changes, through 1, 2, 3, 4 and 6 in the cell.", "method": "Plane-wave PAW DFT in our DFT code, with a smooth cutoff centred on 570 eV, a Γ-centred 2×2 mesh, a dipole correction, and Gaussian smearing of 0.02 eV, extrapolated to zero. Slabs and gases were relaxed in r²SCAN+rVV10. RPBE, rev-vdW-DF2 and HSE06 are single points on the r²SCAN+rVV10 structures and lattice, and of those only rev-vdW-DF2 has dispersion. The cell keeps the untreated lattice, so a modified layer can be strained. Energies have no zero-point, thermal or spin–orbit terms, and none is a barrier. Each slab's energy had a search for lower electronic states, spin-polarised ones included (a lighter one in HSE06). Each gas is the lowest of a few shapes, in each functional's own lowest spin, which needn't be the measured ground state.", "starting_surface": "Al₄₈F₁₂H₁₂N₄₈, over 92.6 Å². The slab was cut from the bulk crystal, with 4 bilayers and the same ending on its back. That and the lowest 2 bilayers are held. The best arrangements from annealing with the learned potential PET-MAD-S were at most 0.01 eV lower in DFT.", "search": "Basin hopping with short anneals, on the learned potentials PET-MAD-XS and PET-MAD-S (1.6), which have no spin, tried 12,524 structures, with the added atoms on the surface, in its bonds and beneath it. From the lowest, 400 more were tried on another learned potential. The lowest structures on like materials and at a neighbouring coverage (after a further search) were also tried here, first on a learned potential. The structure shown was missed by this coverage's own search, and found by a further search from a neighbouring coverage's lowest. The surface's own atoms could move, but none was added or lost beyond the exchange, which fixes only the net composition. A structure didn't count if a molecule had come off, if two like added atoms had bonded, if one lay among the held atoms, or if it stood over 6 Å above the starting top. DFT calculated 31 of them and relaxed 30, with PET-MAD-S choosing the optimiser's steps. The lowest in this cell needn't be the real surface's form, nor one that it can reach.", "known_errors": "This surface's values haven't been checked against measurements. On elemental metals, r²SCAN+rVV10 overbound 14 measured adatoms by a mean 12% of their bonds (0.41 eV), and RPBE erred by 5%. Against nine measured enthalpies of reactions among main-group gases, the bare electronic energies were off by a mean 2% (0.16 eV) in r²SCAN+rVV10, 8% in RPBE, 5% in rev-vdW-DF2 and 2% in HSE06. Against four of tungsten's fluorides, which also lack spin–orbit coupling, r²SCAN+rVV10 overbound by a mean 7% (0.9 eV). Removal energies haven't been checked against measurements, and aren't etch rates. They can jump by several eV between coverages, with how well the hole heals. Of about 1,600 whose remaining atoms another calculation also reached, a fifth were over 10% lower with the rest in its lowest known form. RPBE's removal energies can be far below the others'. In one test each on Si, TiN and HfO₂, relaxing the slabs in RPBE at its own volume raised them by 1, 5 and 19% (up to 0.65 eV), which closed under a fifth of that difference. A second search, twice as hard and from another seed, ended over 0.05 eV a cell above or below the first in 3 of 78 plain overlayers, and in 33 of 76 rebuilt layers. Those 33 differed by a median 3% of the mean reaction energy (0.04 eV), and four by over 10%. On the same structures and one k-point, VASP differed from our DFT code by a mean 0.7% in both 173 reaction energies (0.01 eV) and 100 removal energies (0.03 eV). Lower structures can still have been missed. A rebuilt layer's shift of levels depends on the structure that its search ended in, which all the methods share. In 76 such layers a second search moved it by a mean 22% (0.24 eV) in r²SCAN+rVV10, and by up to 2 eV, with a change of sign. It moved 78 plain overlayers' shifts by a mean 4%, and seven of those by 0.05 to 0.5 eV.", "lowest_structure_in_r²SCAN+rVV10": "Back bonds broken in the cell, besides those of the atoms that were exchanged: 2. Added atoms that lie beneath a neighbour: 3. Atoms other than H, N, O, S and halogens that lie over 1.2 Å from the starting places that they best match: 2 Al (up to 3.9 Å; 2 lifted by over 1.5 Å, and at most 2.5).", "reaction_energies_eV (negative is downhill)": [{"reaction": "N(surface) + 3 HF(g) → 3 F(surface) + NH₃(g)", "mean_from_the_starting_surface": {"r²SCAN+rVV10": -3.26, "RPBE": -2.32, "rev-vdW-DF2": -2.84, "HSE06": -2.71}, "methods_on_its_sign": "they agree", "mean_from_2_to_3_in_the_cell": {"r²SCAN+rVV10": -3.59, "RPBE": -2.57, "rev-vdW-DF2": -3.16, "HSE06": -3.04}}, {"reaction": "N(surface) + 3/2 F₂(g) → 3 F(surface) + 1/2 N₂(g)", "mean_from_the_starting_surface": {"r²SCAN+rVV10": -10.7, "RPBE": -9.61, "rev-vdW-DF2": -10.13, "HSE06": -10.33}, "methods_on_its_sign": "they agree"}], "taking_off_an_atom": {"about": "The energy to take one atom of the surface into the gas, alone or with ligands from within 5 Å. PET-MAD-S ranked up to 12 unlike atoms that have enough within that reach, mostly with only their own and the nearest others, and DFT relaxed what the easiest of those left behind. That had no further search, so each value is an upper bound on its reaction's energy in this cell. A lone atom was taken from a modified site. Bonds and moves are net changes, since a like atom can drop into the hole. Only these products were tried.", "from_this_surface": [{"leaves_as": "AlF₃(g)", "its_unpaired_electrons_in_r²SCAN+rVV10": 0, "energy_eV": {"r²SCAN+rVV10": 2.5, "RPBE": 1.05, "rev-vdW-DF2": 2.0, "HSE06": 1.86}, "methods_on_the_sign": "they agree", "bonds_cut": {"Al–F": 1}, "its_ligands": "It had 3 of its 3 ligands already.", "atoms_tried": 5, "largest_move_of_the_rest_Å": 2.18}]}, "the_modified_layer": {"about": "All in r²SCAN+rVV10, as means over each group. For the surface's own atoms, two numbers are the values before and after the modification. Bonds are judged by distance. A back bond joins two of the starting surface's atoms, other than H and terminal groups, and counts as broken once it's 25% longer or another atom has gone into it. ICOHP (more negative for a stronger covalent bond, and not a bond energy) and the bond order ICOBI come from our DFT code's own, still provisional projection, and compare only between bonds of the same elements. Bader's charges are left out where their basins are in doubt. Löwdin's depend on the projection, and show only trends. The starting surface already has atoms like the added ones, so which count as added, here and in the structure, goes only by matching their places, and differs from the net change. That also counts any contact that has only slipped across our limit for a bond, with hardly a move.", "added_atoms": [{"atoms": "4 F, bonded to 2 Al", "height_over_those_Å": 0.63, "Bader_charge_e": -0.92, "Löwdin_charge_e": -0.45, "F–Al": {"length_Å": 1.801, "range_Å": [1.74, 1.85], "ICOHP_eV": -5.19, "ICOBI": 0.37}}, {"atoms": "2 F, bonded to 1 Al, with at least one of those over 0.6 Å above it", "height_over_those_Å": -0.89, "Bader_charge_e": -0.88, "Löwdin_charge_e": -0.55, "F–Al": {"length_Å": 1.691, "ICOHP_eV": -6.77, "ICOBI": 0.52}}, {"atoms": "2 F, bonded to 1 Al", "height_over_those_Å": 1.18, "Bader_charge_e": -0.87, "Löwdin_charge_e": -0.54, "F–Al": {"length_Å": 1.641, "ICOHP_eV": -7.68, "ICOBI": 0.66}}, {"atoms": "1 F, bonded to 2 Al, with at least one of those over 0.6 Å above it", "height_over_those_Å": 0.2, "Bader_charge_e": -0.9, "Löwdin_charge_e": -0.47, "F–Al": {"length_Å": 1.822, "ICOHP_eV": -5.04, "ICOBI": 0.36}}], "net_change_in_the_count_of_F_atoms, by_their_bonds_to_atoms_other_than_H": {"F with 1": 2, "F with 2": 7}, "lowest_and_highest_added_atom_over_the_starting_top_Å": [-2.73, 2.46], "mean_distance_to_the_nearest_like_added_atom_Å": {"F": 2.63}, "the_surface's_atoms": [{"atoms": "6 Al, bonded to 1 F of the added atoms", "rise_Å": 0.04, "Bader_charge_e": [2.51, 2.54], "change_of_Löwdin_charge_e": 0.07, "back_bonds_an_atom": {"before": 3.7, "kept": 3.0, "lost_in_the_exchange": 0.7}, "kept_back_bonds": {"to": "N", "length_Å": [1.886, 1.892], "ICOHP_eV": [-5.55, -5.59], "ICOBI": [0.595, 0.597]}}, {"atoms": "1 lifted Al, bonded to 2 F of the added atoms", "rise_Å": 2.24, "Bader_charge_e": [2.53, 2.62], "change_of_Löwdin_charge_e": 0.35, "back_bonds_an_atom": {"before": 3.0, "kept": 0.0, "broken": 1.0, "lost_in_the_exchange": 2.0}}, {"atoms": "1 Al, bonded to 3 F of the added atoms", "rise_Å": 0.16, "Bader_charge_e": [2.51, 2.58], "change_of_Löwdin_charge_e": 0.17, "back_bonds_an_atom": {"before": 4.0, "kept": 2.0, "lost_in_the_exchange": 2.0}, "kept_back_bonds": {"to": "N", "length_Å": [1.882, 1.922], "ICOHP_eV": [-5.64, -5.62], "ICOBI": [0.614, 0.606]}}, {"atoms": "1 lifted Al, bonded to 3 F of the added atoms", "rise_Å": 2.53, "Bader_charge_e": [2.53, 2.64], "change_of_Löwdin_charge_e": 0.33, "back_bonds_an_atom": {"before": 3.0, "kept": 0.0, "broken": 1.0, "lost_in_the_exchange": 2.0}}], "broken_back_bonds_in_the_cell": 2}, "levels_eV": {"about": "The edges are the highest filled and lowest empty levels on the mesh, from the vacuum over the top face. The whole slab's are often states of its untreated back, so the upper half's take only levels with a third or more of their weight above about the starting slab's middle, and can jump by 1 eV or more as a level crosses that share. They are a thin slab's, which may be surface states, and aren't the bulk's ionisation energy or electron affinity.", "edges": {"r²SCAN+rVV10": {"before": {"whole_slab": [-8.54, -3.28], "upper_half": [-8.54, -3.28]}, "after": {"whole_slab": [-9.49, -4.22], "upper_half": [-9.49, -4.22]}}, "HSE06": {"before": {"whole_slab": [-9.17, -3.14], "upper_half": [-9.17, -3.14]}, "after": {"whole_slab": [-10.15, -4.1], "upper_half": [-10.15, -4.1]}}}, "rise_of_the_vacuum_level_over_the_held_atoms'_potential": {"r²SCAN+rVV10": 0.94, "RPBE": 0.93, "rev-vdW-DF2": 0.92, "HSE06": 0.97}}, "other_structures": {"others_that_r²SCAN+rVV10_relaxed_to_within_0.01_to_0.2_eV_a_cell": 3, "some_with_other_sites_or_bonds (which needn't be the next lowest)": [{"r²SCAN+rVV10_energy_above_this_one_eV_a_cell": 0.27, "added_atoms": "4 F bonded to 2 Al; 2 F bonded to 1 Al; 2 F bonded to 2 Al, with at least one of those over 0.6 Å above it; 1 F bonded to 1 Al, with at least one of those over 0.6 Å above it. Broken bonds of the surface's own: 3."}, {"r²SCAN+rVV10_energy_above_this_one_eV_a_cell": 0.41, "added_atoms": "7 F bonded to 2 Al; 2 F bonded to 1 Al. Broken bonds of the surface's own: 1."}, {"r²SCAN+rVV10_energy_above_this_one_eV_a_cell": 1.42, "added_atoms": "5 F bonded to 2 Al; 3 F bonded to 1 Al; 1 F bonded to 1 Al, with at least one of those over 0.6 Å above it. Broken bonds of the surface's own: 6."}]}, "structure": {"about": "Relaxed in r²SCAN+rVV10, in Cartesian Å, and without its 60 deepest atoms.", "cell": [[10.556, 0.0, 0.0], [-4.685, 8.773, 0.0], [0.0, 0.0, 32.0]], "added": ["F 7.18 4.96 16.54", "F 10.00 0.56 15.63", "F 5.97 3.32 14.36", "F 4.12 5.45 13.89", "F 8.23 1.10 13.67", "F -2.28 4.31 13.62", "F -0.60 4.64 12.08", "F 7.11 3.01 12.02", "F -0.82 1.55 11.35"], "others": ["F 8.35 2.92 15.61", "Al 7.18 4.29 15.05", "Al 9.32 1.78 14.76", "F 6.48 5.81 14.24", "F -1.67 6.98 14.12", "F 1.02 8.19 14.08", "F 2.83 3.29 14.01", "F -0.06 2.51 13.81", "H 1.47 0.55 13.46", "H 4.28 1.97 13.44", "H 4.53 7.92 13.41", "H 1.84 6.42 13.40", "Al 3.05 4.42 12.78", "Al 5.53 5.84 12.77", "Al -2.16 7.31 12.57", "Al 0.58 8.71 12.57", "N 1.64 0.24 12.49", "N 4.43 1.61 12.48", "N 2.02 6.02 12.47", "N 4.77 7.57 12.47", "H 1.13 3.12 12.19", "H 7.40 0.75 12.15", "Al 8.19 4.43 11.79", "N 7.28 6.05 11.69", "Al 2.73 1.52 11.66", "N 4.64 4.56 11.63", "Al -4.66 8.74 11.63", "Al 3.12 7.29 11.62", "N -0.52 7.50 11.61", "Al 5.41 2.90 11.58", "N 1.95 3.21 11.58", "N 6.84 0.13 11.55", "Al 0.45 5.92 11.54", "N -2.06 3.88 9.91", "Al 7.04 6.55 9.88", "Al 4.32 5.10 9.87", "N 3.01 0.95 9.86", "N -4.40 8.25 9.85", "N 3.42 6.78 9.84", "Al -0.79 8.05 9.83", "Al 1.57 3.68 9.83", "N 5.73 2.39 9.81", "Al 6.63 0.74 9.80", "N 0.68 5.35 9.79", "Al -1.19 2.24 9.74", "Al 6.84 3.66 8.96", "Al -0.98 5.13 8.95", "Al 1.38 0.73 8.95", "Al 4.51 8.03 8.95", "N -1.88 6.79 8.94", "N 5.95 5.33 8.94", "N 0.47 2.41 8.93", "N 8.30 0.94 8.93", "Al 4.09 2.19 8.93", "N 3.22 3.87 8.93", "N 0.86 8.25 8.92", "Al 1.78 6.59 8.92"]}, "run_times": ["r²SCAN+rVV10 relaxation of the starting surface in our DFT code, with other functionals' single points (120 atoms): 340 s on 16 vCPUs (AMD EPYC).", "r²SCAN+rVV10 relaxations of a gas in our DFT code, with other functionals' single points, 5 runs (2 to 4 atoms): 56 to 1,851 s each on 8 vCPUs (AMD EPYC).", "relaxations with the treatment undone, on the learned potential PET-MAD-S (1.6): 135 s on 16 vCPUs (AMD EPYC 9755).", "HSE06 single points in our DFT code, from r²SCAN+rVV10's states (120 atoms): 634 s on 32 vCPUs (AMD EPYC 9755).", "basin hopping on the learned potentials PET-MAD-XS and PET-MAD-S (1.6), 6 runs (126 atoms): 1,885 to 3,353 s each on 16 vCPUs (AMD EPYC, Intel Xeon).", "random changes to structures, with no calculation, 2 runs: 8 to 9 s each on 4 vCPUs (Intel Xeon).", "relaxations with a learned potential, and not DFT, 7 runs (126 atoms): 2 to 37 s each on one shared H100.", "r²SCAN+rVV10 relaxations of a coverage's candidates in our DFT code, with other functionals' single points, 4 runs (126 atoms): 496 to 4,563 s each on 16 vCPUs (AMD EPYC, Intel Xeon, Intel Xeon 6975P-C).", "r²SCAN+rVV10 relaxations of the surfaces that products leave behind, in our DFT code, with other functionals' single points (122 atoms): 634 s on 16 vCPUs (Intel Xeon 6975P-C).", "HSE06 single points in our DFT code, from r²SCAN+rVV10's states (126 atoms): 51 s on one H100."]}